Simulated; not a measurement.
{"property": "hyperfine couplings of a paramagnetic defect, as ESR and ENDOR would see them", "host": "monoclinic HfO₂", "formula": "HfO2", "defect": "Sr on a site of Hf next to Zr on a site of Hf", "symbol": "Sr_Hf–Zr_Hf", "charge": -1, "spin_S": "1/2", "method": "Every coupling is calculated by DFT, and not measured, in the plane-wave PAW program VASP 6.6.1 (a patched build), with the tensors as in Szász, Hornos, Marsman and Gali (Phys. Rev. B 88, 075202). Each is under its method's name: the screened hybrid HSE06; DD-PBE0, an unscreened hybrid with a share of 1/ε∞ = 0.22 of exact exchange (with ε∞ from r²SCAN in our DFT code); the meta-GGA r²SCAN; or the GGA PBEsol. With less exact exchange a trapped carrier tends to spread further. The cell has 144 sites, on r²SCAN's lattice from our DFT code, with the Γ point alone, a cutoff of 400 eV and the PAW files Hf_sv, O, Sr_sv_GW and Zr_sv_GW. The starting structure and the spin came from an earlier search over sites, shapes and spins, in r²SCAN and HSE06 in our DFT code. HSE06 relaxed it at that spin, aiming at forces under 0.05 eV/Å. Each method was then made self-consistent at that one structure and spin, from HSE06's orbitals. The contact term includes VASP's perturbative term for the core's polarisation at O, which VASP finds with a GGA's potential in every method. It leaves out the frozen core's polarisation at Hf, Sr and Zr. No quadrupole coupling is given for Hf, as the field gradient there depends too much on the PAW file or on spin–orbit coupling. The calculation is scalar-relativistic, with no spin–orbit coupling, and so has no g shift and no orbital term. It has no vibrations either. Nuclear spins, moments and abundances are from EasySpin's table, after Stone (IAEA INDC(NDS)-0658 and 0650).", "lab_check": "For nuclei other than transition-metal guests' own, the method passed its check against 73 measured couplings of 45 centres: HSE06's median error in a coupling's size was 7%, with 65 within 30%. DD-PBE0's was 7%, r²SCAN's 10% and PBEsol's 19%. HSE06's median error in 16 measured quadrupole couplings' sizes was 8%, and 58 of 71 centres had the point group of their source's model. Signs weren't checked, and many of the measured values were read from abstracts or from others' tables. Another 8 measured centres have no finished calculation.", "known_error": "In tests in HSE06 on a few centres, the largest coupling of the atom with the most spin changed by up to 7% in a cell twice as large (5 centres, in SiC, AlN, Si₃N₄ and HfO₂), by up to 3% with a higher cutoff and finer grids (9 centres), and by under 1% when relaxed further (10). In the first two of those tests, weaker couplings changed by up to 11% and 6%. All of those were at the Γ point. For five more centres in smaller cells of InGaZnO₄, In₂O₃ and ZnO, three of them at a mean-value point, the higher cutoff and finer grids changed none by over 4%. In narrower gaps the spin reaches further, and the errors are larger: for Se⁺ in Si, in PBEsol, 512 sites on a mesh changed the nearest Si's coupling by about 20%, and a weaker one by over a factor of two. Each PAW file was tested on a few small radicals or free ions, against all-electron X2C in PySCF in the same functional, with the coupling's operator by our own code. Each isotope below has VASP's error in a for the worst test with s-like spin, and for the worst with pure p or d spin, whose a comes from polarisation alone, where there was such a test. Those errors are percentages of the all-electron HSE06 value, and a positive one lies on the side away from zero. With p or d spin, much of r²SCAN's and PBEsol's difference from HSE06 in a is this error in the core's treatment, so b and the atoms' spins compare the functionals more fairly. The field gradients weren't tested in that way. Quadrupole couplings of B, Zn, Ga, Ge and In may be somewhat off. Searching 61 defects again, with three times the random moves, found a lower state at 7 of their 183 stable charges (4%).", "definitions": "Couplings are for H = S·A·I, with the state's whole spin S, and include the sign of the isotope's magnetic moment. The isotropic part a is the contact term. The axial part b is half of the dipolar principal value of largest size, so an axial tensor has a + 2b along its axis and a − b across it. At g = 2, 28.0 MHz splits a line by 1 mT. Vzz is the electric field gradient's principal value of largest size, and η is |Vxx − Vyy|/|Vzz|. In the methods other than HSE06, b and Vzz are from the principal values whose axes lie nearest to HSE06's. An atom's spin is the net spin, in electrons, of all the space that is nearer to it than to any other atom, so a vacancy's is shared among its neighbours. The parts by angular momentum are those within its PAW sphere, which misses much of a diffuse orbital and can take in some of a neighbour's. Places are in Å from the defect's middle. They and the axes are in the Cartesian frame of the primitive cell below. A small v is a vacancy.", "notes": ["A small a of Zr is rough, and wasn't used in finding the point group. The couplings were calculated with VASP's fine grid doubled. ", "With a lower form at another charge, this charge is never the lowest in HSE06, at any Fermi level in the gap."], "structure_in_HSE06": {"in_words": "One Sr lies on a 7-fold site of Hf, with 7 O at 2.28 to 2.48 Å. One Zr lies on a 7-fold site of Hf, with 7 O at 1.94 to 2.29 Å. Those two atoms are 3.95 Å apart.", "atoms_as_element_x_y_z_spin": ["Sr -1.40 -1.37 0.21 0.02", "Zr 1.40 1.37 -0.21 0.00", "O -0.29 0.47 -0.52 0.00", "O 0.26 2.93 0.51 0.00", "O 0.71 2.02 -2.17 0.00", "O 2.08 -0.09 1.27 0.00", "O 3.01 2.49 -1.19 0.00", "O 2.50 -0.23 -1.40 0.00", "O 2.56 2.43 1.46 0.00", "O -2.27 -2.88 -1.33 0.00", "O 0.73 -2.33 0.60 0.56", "O -0.69 -0.59 2.36 0.00", "O -2.71 -2.95 1.50 0.00", "O -3.16 -0.06 1.33 0.00", "O -2.70 -0.13 -1.51 0.00", "O 2.58 -2.76 1.46 0.40"]}, "spin_on_all_atoms_by_element": {"HSE06": {"Hf": -0.03, "O": 1.01, "Sr": 0.02, "Zr": 0.0}, "DD-PBE0": {"Hf": -0.03, "O": 1.01, "Sr": 0.02, "Zr": 0.0}, "r²SCAN": {"Hf": -0.02, "O": 1.01, "Sr": 0.02, "Zr": 0.0}, "PBEsol": {"Hf": -0.01, "O": 1.0, "Sr": 0.02, "Zr": 0.0}}, "isotopes": {"⁸⁷Sr": {"I": "9/2", "γ/2π_MHz/T": -1.851, "Q_barn": 0.305, "natural_abundance_percent": 7.0, "tests_on_radicals": {"with s-like spin": {"all_electron_a_in_HSE06_MHz": -405, "VASP's_error_percent": {"HSE06": -2, "r²SCAN": 24, "PBEsol": -1}}, "VASP's_error_in_b_in_HSE06_percent": 8}}, "⁹¹Zr": {"I": "5/2", "γ/2π_MHz/T": -3.975, "Q_barn": -0.176, "natural_abundance_percent": 11.22, "tests_on_radicals": {"with pure d spin": {"all_electron_a_in_HSE06_MHz": 241, "VASP's_error_percent": {"HSE06": 16, "r²SCAN": 58}}, "with s-like spin": {"all_electron_a_in_HSE06_MHz": -255, "VASP's_error_percent": {"HSE06": -12, "r²SCAN": -9, "PBEsol": -10}}, "VASP's_error_in_b_in_HSE06_percent": 0}}, "¹⁷O": {"I": "5/2", "γ/2π_MHz/T": -5.774, "Q_barn": -0.0256, "natural_abundance_percent": 0.038, "tests_on_radicals": {"with s-like spin": {"all_electron_a_in_HSE06_MHz": -275, "VASP's_error_percent": {"HSE06": 3, "r²SCAN": 15, "PBEsol": 6}}, "with pure p spin": {"all_electron_a_in_HSE06_MHz": -58.8, "VASP's_error_percent": {"HSE06": 5, "r²SCAN": 69, "PBEsol": 19}}, "VASP's_error_in_b_in_HSE06_percent": 2}}, "¹⁷⁷Hf": {"I": "7/2", "γ/2π_MHz/T": 1.728, "Q_barn": 3.37, "natural_abundance_percent": 18.6, "tests_on_radicals": {"with pure d spin": "none", "with s-like spin": {"all_electron_a_in_HSE06_MHz": 511, "VASP's_error_percent": {"HSE06": 10, "r²SCAN": 10, "PBEsol": 12}}, "VASP's_error_in_b_in_HSE06_percent": -7}}}, "about_the_shells": "No symmetry was imposed on the runs. The approximate point group has those of the crystal's operations that keep the nearby atoms within 0.07 Å (0.2 Å in a flexible network, if its bonds match), and the main spins and their couplings within 15%, in HSE06 or on a mesh if one was run. Spins and tensors are averaged over it, since the supercell and its k-point often have less symmetry than the defect. Where they split like nuclei by more than that, the group found is too low. A shell is the nuclei of one element that lie about as far from the defect's middle and whose principal values match within about 5% of the largest, by symmetry or by chance. Its values are their mean, and its place, neighbours and axis are those of one of them. Only the defect's own atoms, those with the most spin and the most strongly coupled are given, and none that lies nearly as close to the defect's image in the next cell. The values are for one frozen structure, whose spin can be gathered on fewer atoms than ESR finds. A real centre that hops or tunnels between like distortions shows their average, and one on another of the host's sites may differ.", "approximate_point_group": "C1", "shells": [{"nucleus": "⁸⁷Sr", "count": 1, "role": "the defect's own", "place_Å": "-1.40 -1.37 0.21", "from_the_nearest_atom_with_the_most_spin_Å": 2.37, "neighbours": "7 O at 2.28 to 2.48 Å", "spin_on_each_atom": {"HSE06": 0.018, "DD-PBE0": 0.018, "r²SCAN": 0.018, "PBEsol": 0.018}, "spin_in_its_sphere_in_HSE06": {"s": 0.007, "p": 0.011, "d": 0.009, "f": 0.002}, "isotropic_a_MHz": {"HSE06": -17.1, "DD-PBE0": -17.1, "r²SCAN": -22.1, "PBEsol": -13.4}, "axial_b_MHz": {"HSE06": -5.6, "DD-PBE0": -5.62, "r²SCAN": -5.88, "PBEsol": -5.99}, "principal_values_in_HSE06_MHz": [-28.3, -11.6, -11.5], "axis_of_b_in_HSE06": "0.87 -0.48 0.11", "quadrupole_coupling_eQVzz/h_MHz": {"HSE06": 77.8, "DD-PBE0": 77.6, "r²SCAN": 77.9, "PBEsol": 73.9}, "η_in_HSE06": 0.84}, {"nucleus": "⁹¹Zr", "count": 1, "role": "the defect's own", "place_Å": "1.40 1.37 -0.21", "from_the_nearest_atom_with_the_most_spin_Å": 3.84, "neighbours": "7 O at 1.94 to 2.29 Å", "spin_on_each_atom": {"HSE06": 0.0, "DD-PBE0": 0.0, "r²SCAN": 0.0, "PBEsol": 0.0}, "isotropic_a_MHz": {"HSE06": 0.09, "DD-PBE0": 0.09, "r²SCAN": 0.13, "PBEsol": 0.15}, "axial_b_MHz": {"HSE06": -0.09, "DD-PBE0": -0.09, "r²SCAN": -0.09, "PBEsol": -0.07}, "principal_values_in_HSE06_MHz": [0.21, 0.16, -0.09], "axis_of_b_in_HSE06": "0.06 0.97 -0.25", "quadrupole_coupling_eQVzz/h_MHz": {"HSE06": 37.0, "DD-PBE0": 36.9, "r²SCAN": 35.8, "PBEsol": 36.6}, "η_in_HSE06": 0.72}, {"nucleus": "¹⁷O", "count": 1, "role": "the one with the most spin in HSE06", "place_Å": "0.73 -2.33 0.60", "neighbours": "2 Hf at 2.03 to 2.10 Å, 1 O at 2.09 Å and 1 Sr at 2.37 Å", "spin_on_each_atom": {"HSE06": 0.565, "DD-PBE0": 0.558, "r²SCAN": 0.534, "PBEsol": 0.483}, "spin_in_its_sphere_in_HSE06": {"s": 0.01, "p": 0.485}, "isotropic_a_MHz": {"HSE06": -53.4, "DD-PBE0": -50.3, "r²SCAN": -81.8, "PBEsol": -35.2}, "core's_part_of_a_in_HSE06_MHz": 79.0, "axial_b_MHz": {"HSE06": -91.9, "DD-PBE0": -90.9, "r²SCAN": -87.4, "PBEsol": -76.4}, "principal_values_in_HSE06_MHz": [-237, 39.4, 37.6], "axis_of_b_in_HSE06": "0.90 -0.18 0.38", "quadrupole_coupling_eQVzz/h_MHz": {"HSE06": -9.31, "DD-PBE0": -9.17, "r²SCAN": -8.48, "PBEsol": -7.27}, "η_in_HSE06": 0.29}, {"nucleus": "¹⁷O", "count": 1, "place_Å": "2.58 -2.76 1.46", "from_the_nearest_atom_with_the_most_spin_Å": 2.09, "neighbours": "1 O at 2.09 Å and 4 Hf at 2.18 to 2.42 Å", "spin_on_each_atom": {"HSE06": 0.402, "DD-PBE0": 0.402, "r²SCAN": 0.395, "PBEsol": 0.38}, "spin_in_its_sphere_in_HSE06": {"s": 0.012, "p": 0.345}, "isotropic_a_MHz": {"HSE06": -81.4, "DD-PBE0": -78.4, "r²SCAN": -97.9, "PBEsol": -59.9}, "core's_part_of_a_in_HSE06_MHz": 56.2, "axial_b_MHz": {"HSE06": -65.8, "DD-PBE0": -65.8, "r²SCAN": -64.7, "PBEsol": -59.9}, "principal_values_in_HSE06_MHz": [-213, -16.2, -15.1], "axis_of_b_in_HSE06": "0.90 -0.09 0.43", "quadrupole_coupling_eQVzz/h_MHz": {"HSE06": -6.21, "DD-PBE0": -6.22, "r²SCAN": -6.02, "PBEsol": -5.57}, "η_in_HSE06": 0.07}, {"nucleus": "¹⁷⁷Hf", "count": 1, "place_Å": "1.47 -3.99 -0.31", "from_the_nearest_atom_with_the_most_spin_Å": 2.03, "neighbours": "7 O at 2.02 to 2.42 Å", "spin_on_each_atom": {"HSE06": -0.016, "DD-PBE0": -0.015, "r²SCAN": -0.014, "PBEsol": -0.011}, "spin_in_its_sphere_in_HSE06": {"s": -0.001, "p": -0.001, "d": -0.015}, "isotropic_a_MHz": {"HSE06": -24.5, "DD-PBE0": -23.5, "r²SCAN": -21.4, "PBEsol": -16.8}, "axial_b_MHz": {"HSE06": -0.9, "DD-PBE0": -0.88, "r²SCAN": -0.81, "PBEsol": -0.7}, "principal_values_in_HSE06_MHz": [-26.3, -24.0, -23.1], "axis_of_b_in_HSE06": "0.35 0.46 0.82"}, {"nucleus": "¹⁷⁷Hf", "count": 1, "place_Å": "0.98 -1.62 2.56", "from_the_nearest_atom_with_the_most_spin_Å": 2.1, "neighbours": "7 O at 1.97 to 2.28 Å", "spin_on_each_atom": {"HSE06": -0.012, "DD-PBE0": -0.012, "r²SCAN": -0.011, "PBEsol": -0.008}, "spin_in_its_sphere_in_HSE06": {"s": -0.001, "d": -0.012}, "isotropic_a_MHz": {"HSE06": -22.7, "DD-PBE0": -21.8, "r²SCAN": -19.5, "PBEsol": -15.1}, "axial_b_MHz": {"HSE06": -1.09, "DD-PBE0": -1.07, "r²SCAN": -1.07, "PBEsol": -1.02}, "principal_values_in_HSE06_MHz": [-24.9, -22.5, -20.7]}, {"nucleus": "¹⁷⁷Hf", "count": 1, "place_Å": "3.20 -4.30 2.88", "from_the_nearest_atom_with_the_most_spin_Å": 3.89, "neighbours": "7 O at 2.03 to 2.28 Å", "spin_on_each_atom": {"HSE06": 0.006, "DD-PBE0": 0.007, "r²SCAN": 0.006, "PBEsol": 0.008}, "spin_in_its_sphere_in_HSE06": {"p": 0.002, "d": 0.004}, "isotropic_a_MHz": {"HSE06": 7.66, "DD-PBE0": 7.69, "r²SCAN": 5.3, "PBEsol": 3.77}, "axial_b_MHz": {"HSE06": 3.33, "DD-PBE0": 3.4, "r²SCAN": 3.5, "PBEsol": 3.92}, "principal_values_in_HSE06_MHz": [14.3, 4.39, 4.27], "axis_of_b_in_HSE06": "0.04 -0.67 0.74"}, {"nucleus": "¹⁷⁷Hf", "count": 1, "place_Å": "3.60 -1.23 0.23", "from_the_nearest_atom_with_the_most_spin_Å": 3.09, "neighbours": "7 O at 2.04 to 2.21 Å", "spin_on_each_atom": {"HSE06": -0.004, "DD-PBE0": -0.004, "r²SCAN": -0.004, "PBEsol": -0.003}, "spin_in_its_sphere_in_HSE06": {"d": -0.003}, "isotropic_a_MHz": {"HSE06": -6.67, "DD-PBE0": -6.55, "r²SCAN": -7.2, "PBEsol": -6.64}, "axial_b_MHz": {"HSE06": -0.29, "DD-PBE0": -0.28, "r²SCAN": -0.33, "PBEsol": -0.25}, "principal_values_in_HSE06_MHz": [-7.25, -6.42, -6.33], "axis_of_b_in_HSE06": "0.55 0.69 -0.48"}], "agreement_between_methods": {"about": "Each is against HSE06. The overlap is 1 − Σ|s − s′|/Σ(|s| + |s′|) over all atoms, and is 1 where their spins are the same. The counts and the mean are over the shells above that have a principal value of 5 MHz or more in HSE06, and the mean is of the changes' sizes, in the principal value whose axis lies nearest to that of HSE06's largest. DD-PBE0 has nearly HSE06's share of exact exchange in this host, so their agreement is little test.", "DD-PBE0": {"overlap_of_the_atoms'_spins": 0.99, "shells_with_the_same_sign_of_a": "7 of 7", "same_strongest_shell": true, "mean_change_in_the_largest_principal_value_percent": 2}, "r²SCAN": {"overlap_of_the_atoms'_spins": 0.96, "shells_with_the_same_sign_of_a": "7 of 7", "same_strongest_shell": true, "mean_change_in_the_largest_principal_value_percent": 12}, "PBEsol": {"overlap_of_the_atoms'_spins": 0.9, "shells_with_the_same_sign_of_a": "7 of 7", "same_strongest_shell": true, "mean_change_in_the_largest_principal_value_percent": 18}}, "host_crystal": {"space_group": "P2_1/c", "primitive_cell_Å": ["5.1136 0.0000 -0.0068", "0.0000 5.1816 0.0000", "-0.8647 0.0000 5.2237"], "supercell_matrix": [[-1, 2, -1], [1, 2, 1], [2, -1, -1]], "nearest_image_Å": 12.4}, "run_times": ["a rough start in PBEsol or PBEsol+U, an HSE06 relaxation, and the couplings in HSE06 and then in the three other methods, in VASP (144 atoms): 11,408 s on 16 vCPUs (AMD EPYC)."]}